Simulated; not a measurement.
{"formula": "PdAuSb", "space_group": "I4mm", "property": "optical response and colour of a metal", "method": {"name": "r²SCAN", "program": "dft", "known_error": "In our tests on 21 metals, its reflectance near 633 nm missed the measured one by 4 percentage points in the median, but by 19 to 28 in copper, TiN and AuAl₂, and in an earlier test by 38 in VN."}, "notes": ["The spectrum is that of independent particles, without local fields or spin–orbit coupling. The free electrons' damping isn't calculated, but taken as 0.1 eV. The transitions between bands are smeared by 0.1 eV, and their lifetimes, which would smooth peaks and dips, are left out.", "A reflectance is a flat surface's at normal incidence, and the colour is that of its mirror reflection in daylight. They and ε are means over polarisations. The film is free-standing and has that mean ε, and the sunlight is AM1.5G. The sphere is far smaller than the wavelength, and a value for a range is a mean over photon energy.", "r²SCAN puts the filled d bands of Au too high, so any transitions from them begin too low, in a true metal by some tenths of an eV.", "The lowest plasmon is taken as the first energy at which ε₁ rises through zero with an ε₂ under 2, or under 5 if that zero is sharp. The strongest peak of energy loss can lie far higher. Over 8 eV ε₁ often grazes zero, so the plasmon can be many eV wide, and another zero could have counted. Its energy hasn't been tested against measurement."], "structure": {"cell": {"a": 3.633, "c": 8.533}, "sites": [["Pd", "2a", 0, 0, 0], ["Au", "2a", 0, 0, 0.3324], ["Sb", "2a", 0, 0, 0.6532]], "relaxed_in": "r²SCAN", "starting_structure": "a calculated one from the Alexandria database"}, "values": {"unscreened_plasma_energy_of_free_electrons_eV": 6.74, "least_unscreened_plasma_energy_over_polarisations_eV": 5.98, "polarisation_of_plasmon_and_onset": "across c", "lowest_plasmon_eV": 15.32, "interband_onset_eV": null, "reflectance_percent": {"450 nm": 58, "550 nm": 58, "633 nm": 57, "650 nm": 58}, "permittivity_at_633_nm": {"ε1": -2.7, "ε2": 20}, "interband_ε2": {"0.5 eV": 42, "0.75 eV": 30, "1 eV": 27, "1.25 eV": 22, "1.5 eV": 21, "2 eV": 19, "3 eV": 14, "5 eV": 7.5}, "plasmonic_quality_−ε1/ε2_at_633_nm": 0.13, "colour_CIELAB": {"L*": 81, "a*": -1, "b*": 0, "C*": 1}, "sunlight_absorbed_by_an_opaque_piece_percent": 34, "daylight_through_a_10_nm_film_percent": 21, "width_of_hyperbolic_range_eV": 0.0, "absorption_of_a_small_sphere_in_water_um2_per_um3": {"400 to 700 nm": 15, "700 to 1350 nm": 5.0}, "mean_interband_ε2_from_800_to_2500_nm": 27}, "ground_state": {"method": "r²SCAN", "program": "dft", "energy_above_hull_meV_per_atom": 133, "magnetic_order": "none"}, "notes_on_the_results": {"notes": ["The free electrons' plasma energy is 6.74 eV (7.1 across c and 6.0 along c). The plasmon is given for light polarised across c, where the crystal conducts best. That polarisation's ε₁ first rises through zero at 9.79 eV, but with an ε₂ of 2.4 that is too damped to count as a plasmon. With such a loss a zero counts only if its width is under a fifth of its energy, and this one's width is 6.13 eV. The lowest zero that is sharp, or has little loss, is the plasmon at 15.32 eV.", "For light polarised across c, the ε₂ of the transitions between bands is already over 1 at 0.3 eV, the lowest energy that is looked at, so no onset is given. A clear window, in which it stays under 1 just above the plasmon, is looked for only where the plasmon lies under 5 eV.", "At 633 nm, by axis, ε is −5.6 + 18i across c and 3.3 + 24i along c. Depending on the polarisation, it reflects 59% across c and 54% along c, a contrast of 5 points.", "The absorption of a small sphere of it in water has no strong, clear peak between 0.5 and 5 eV, but rises to 74 μm² per μm³ by 5 eV. The sphere's plasmon needs ε₁ near −3.5 and a small ε₂.", "From 1.49 eV to 2.28 eV, ε₁ is negative for one polarisation and positive for another. But to count as hyperbolic it has to be larger in size than ε₂ in both, and no such range is 0.05 eV wide. Within that stretch it comes nearest at 1.76 eV, where ε is −9.1 + 19i across c and 4.1 + 22i along c."]}, "run_times": {"this_property": ["r²SCAN single point with independent-particle optics (3 atoms, 1,125 k-points, 50 bands, k·p interpolation between the k-points): 57 s on 4 vCPUs (Intel Xeon)."]}}